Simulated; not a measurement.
{"formula": "Mn5SnCl12", "space_group": "C2/m", "property": "a calculation that gave no result", "of": {"calculation": "magnetocrystalline anisotropy", "settings": {"functional": "r2SCAN", "self-consistent": false}}, "method": {"name": "magnetocrystalline anisotropy, for the crystal as relaxed in r²SCAN+U+rVV10 (U = 1.7 eV on Mn)", "program": "dft"}, "notes": ["The remaining notes are on the crystal's structure and ground state.", "In our tests on five chlorides and bromides, the gap in r²SCAN with a U was up to 1.5 eV too narrow.", "r²SCAN+U+rVV10 can choose the wrong magnetic order, or give one to a crystal that really has none."], "caution": "The crystal's structure or ground state is in some doubt; see the notes after the results.", "structure": {"cell": {"a": 6.541, "b": 11.327, "c": 11.808, "beta": 100.64}, "sites": [["Mn", "2a", 0, 0, 0], ["Mn", "4g", 0, 0.3336, 0], ["Mn", "4h", 0, 0.1667, 0.5], ["Sn", "2d", 0, 0.5, 0.5], ["Cl", "4i", 0.1751, 0, 0.6261], ["Cl", "4i", 0.3735, 0, 0.1181], ["Cl", "8j", 0.1285, 0.1663, 0.8843], ["Cl", "8j", 0.2255, 0.3165, 0.6261]], "relaxed_in": "r²SCAN+U+rVV10 (U = 1.7 eV on Mn)", "starting_structure": "a calculated one from the Alexandria database"}, "ground_state": {"method": "r²SCAN+U+rVV10", "program": "dft", "energy_above_hull_meV_per_atom": 27, "magnetic_order": "ferrimagnetic", "kind_of_order_is_decided_in_this_method": false}, "notes_on_the_results": {"notes": ["The anisotropy is not settled, since the spins' response to spin–orbit coupling comes out unstable. An unstable response may be the method's fault, or the calculated collinear order may be no minimum.", "The remaining notes are on the crystal's structure and ground state.", "The magnetic order is undecided, since the lowest states are too close to rank with confidence."]}, "run_times": {"this_calculation": ["r²SCAN single point with force-theorem magnetic anisotropy, stopped by an error, 3 runs (18 atoms, 24 k-points, spin-polarised): 59 to 92 s each on 16 vCPUs (Intel Xeon), summing to 3.9 min."]}}